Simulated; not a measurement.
{"material": "amorphous Ge₃₀As₂₁Se₄₉", "nominal_atomic_percent": {"As": 21.0, "Ge": 30.0, "Se": 49.0}, "how_its_cells_were_made": "A learned potential (a NEP) cooled 6 melts of about 100 atoms (starting temperature 1200 K) at 0.7 K/ps, under 0.3 GPa, and another, PET-MAD, annealed them. VASP, in r²SCAN+rVV10 without spin, then relaxed each glass's atoms and volume at 0 K. The melts were cooled under a load, which was chosen to bring six trial glasses near their measured densities. So fast a quench leaves more disorder than a real glass has, and the composition may really crystallise or unmix.", "cell": "Number 6 of 6. One cell's values scatter about the glass's.", "atoms_in_the_cell": {"As": 22, "Ge": 31, "Se": 51}, "structure": {"method": "A learned potential's quench, last relaxed in r²SCAN+rVV10 by our DFT code.", "cubic_cell_side_angstrom": 14.364, "positions_angstrom": {"As": [[8.93, 9.95, 2.46], [12.13, 11.48, 10.55], [4.52, 2.25, 12.7], [4.04, 8.56, 1.01], [6.0, 3.14, 0.17], [3.37, 4.17, 6.45], [6.24, 8.14, 11.7], [6.56, 10.54, 2.97], [13.95, 13.1, 10.19], [10.38, 10.78, 4.35], [14.08, 13.67, 12.58], [1.2, 5.06, 7.35], [1.74, 0.67, 12.09], [2.73, 1.4, 14.27], [0.68, 4.71, 4.98], [9.57, 11.76, 0.91], [11.23, 8.44, 4.49], [13.48, 2.45, 9.31], [7.33, 3.38, 7.6], [7.8, 13.38, 0.19], [13.27, 7.52, 11.65], [13.5, 9.4, 3.99]], "Ge": [[4.14, 1.2, 5.57], [4.51, 12.27, 7.25], [1.46, 11.48, 1.03], [11.44, 9.57, 13.37], [13.63, 9.55, 10.27], [4.3, 13.86, 0.02], [13.08, 13.9, 3.2], [6.56, 1.84, 5.81], [1.39, 7.52, 7.21], [11.38, 5.22, 9.13], [5.19, 4.59, 8.03], [5.35, 7.19, 2.57], [12.22, 0.95, 12.71], [2.28, 13.4, 3.33], [4.94, 6.99, 9.84], [9.15, 2.43, 2.95], [6.72, 10.77, 9.46], [13.68, 8.84, 7.89], [12.24, 0.34, 9.54], [6.17, 5.55, 13.99], [2.03, 6.46, 3.86], [7.19, 14.23, 8.51], [12.04, 3.48, 3.54], [11.41, 8.31, 6.97], [9.02, 1.1, 0.79], [10.51, 5.61, 13.02], [13.72, 8.38, 1.75], [0.67, 1.87, 4.98], [11.7, 11.65, 8.15], [2.86, 10.31, 9.67], [13.06, 3.08, 11.77]], "Se": [[5.54, 0.09, 12.42], [10.89, 7.8, 11.56], [7.31, 6.34, 1.54], [10.02, 6.51, 7.7], [4.09, 5.34, 3.34], [13.54, 6.1, 9.7], [2.89, 1.99, 3.72], [10.33, 4.38, 2.17], [10.51, 0.3, 11.22], [8.23, 12.57, 9.84], [10.22, 4.21, 10.89], [11.95, 3.38, 7.75], [4.81, 10.88, 10.91], [7.46, 6.08, 12.02], [12.8, 5.46, 4.71], [11.62, 7.75, 0.86], [1.11, 3.0, 12.01], [12.88, 4.91, 13.27], [6.08, 10.5, 7.2], [4.86, 13.95, 8.84], [2.95, 2.03, 7.49], [4.32, 4.72, 10.24], [4.33, 13.17, 5.07], [1.1, 6.72, 1.69], [0.47, 13.63, 5.01], [1.25, 10.46, 11.34], [11.26, 13.91, 7.52], [2.64, 7.9, 9.35], [11.39, 0.87, 0.58], [12.31, 11.2, 2.86], [13.54, 10.99, 6.78], [0.09, 9.88, 0.02], [6.03, 9.89, 0.68], [7.78, 14.2, 6.2], [8.19, 2.76, 13.59], [6.94, 2.95, 3.75], [0.41, 13.65, 1.31], [7.67, 1.96, 9.49], [4.12, 6.79, 13.7], [10.66, 1.89, 4.72], [6.01, 13.73, 1.76], [9.96, 10.1, 7.72], [13.94, 2.35, 2.68], [2.33, 11.48, 7.69], [2.52, 8.33, 5.3], [6.15, 8.54, 4.32], [9.1, 10.41, 13.35], [7.95, 8.88, 10.14], [2.2, 10.82, 3.13], [3.14, 11.86, 13.75], [6.04, 6.82, 7.76]]}}, "density": {"method": "The volume that VASP's r²SCAN+rVV10 gave after the learned potential's quench.", "known_error": "It was about 4% under the measured density in 32 chalcogenide glasses and films.", "g_per_cm3": 4.44}, "thermal_conductivity": {"method": "Calculated by the harmonic theory of Allen and Feldman, in r²SCAN+rVV10 without spin, by our plane-wave PAW DFT code. That relaxed the cell's atoms again at its volume, to 0.003 eV/Å, and found its force constants by perturbation theory, at 300 eV and Γ. They were interpolated to 4×4×4 wavevectors, with the long-ranged forces of the Born charges. A mode's diffusivity sums its couplings to the others by the heat flux, and we gave that sum's delta function a Gaussian's standard deviation of 0.41 meV, which is four spacings of the lower half of the modes. The modes have Bose–Einstein statistics, and the structure is frozen at every temperature. Anharmonicity, the long free paths of sound waves, any electrons' heat and a film's interfaces are left out.", "known_error": "It usually reads low, and it failed its check on changes. For about 35 chalcogenide glasses and films at room temperature, it gave a median of about 0.75 of the measured value, and 0.6 to 1.15 for eight in ten. Most bulk selenides read about 0.7, as did Ge₂Sb₂Te₅, the best-measured film, while one laboratory's films and two Te-rich glasses mostly read high. It followed the changes among bulk Ge–Ga–Se glasses, but among like tellurides it did worse than assuming none. Other temperatures are unchecked, and many such glasses soften or crystallise below 600 K.", "at_300_k_w_per_m_k": 0.167, "along_x_y_and_z_at_300_k_w_per_m_k": [0.158, 0.205, 0.137], "by_temperature_w_per_m_k": {"100 K": 0.147, "150 K": 0.158, "200 K": 0.163, "250 K": 0.165, "300 K": 0.167, "400 K": 0.168, "500 K": 0.169, "600 K": 0.169}}, "dielectric_response": {"method": "Perturbation theory in r²SCAN+rVV10 by our DFT code, on one shifted k-point, with the ions' part from the harmonic modes at Γ. One soft mode can dominate that part in a cell.", "known_error": "These weren't checked against measurements, and defect levels in a quenched cell's gap can inflate them. In 99 chalcogenide cells the electronic constant was a median 6% above that of a method in VASP, and the static one 9%.", "electronic_dielectric_constant": 8.51, "static_dielectric_constant": 12.0, "mean_born_charges_e": {"As": 0.45, "Ge": 2.12, "Se": -1.48}}, "run_times": ["r²SCAN+rVV10 relaxation, perturbation theory with a field and Allen–Feldman sums in our DFT code (104 atoms): 1,162 s on 16 vCPUs (AMD EPYC)."]}